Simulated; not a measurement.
{"formula": "Mn2GaS4", "space_group": "Fd-3m", "property": "magnetic ground state among collinear orders", "method": {"name": "r²SCAN", "program": "dft", "known_error": "On metals of V to Ni other than oxides and halides in our tests, it told rightly whether a magnet has a net moment or is an antiferromagnet in 82 of 96, made strong magnets' net moments 14% too large on average, and gave moments to 13 of 22 that have no magnetic order. Its competing phases and elements may have used any of our builds. Put on one zero, their energies agreed within 0.13 meV per atom in nine of ten, but about one magnetic run in fifty ended in another state."}, "notes": ["The moments are spins alone, and a site's is that within a sphere whose radius is about 0.4 of its atom's shortest bond.", "The polarisation is averaged over about 0.1 eV.", "Moments that are too large can reverse the polarisation's sign, as they do in iron.", "In our tests r²SCAN made most magnetic metals' net moments too large, a few by over half. A weak moment can be several times too large, and even a large one may not be real.", "Without a U, r²SCAN can turn an insulating sulfide or selenide with moments into a metal, as r²SCAN did GaV₄S₈ in our tests, though most such metals had no gap in HSE06 either."], "caution": "Some of these results are doubtful; see the notes after them.", "structure": {"origin_choice": 2, "cell": {"a": 10.213}, "sites": [["Mn", "16c", 0, 0, 0], ["Ga", "8b", 0.375, 0.375, 0.375], ["S", "32e", 0.2446, 0.2446, 0.2446]], "relaxed_in": "r²SCAN", "starting_structure": "a calculated one from the Alexandria database"}, "values": {"magnetic_order": "ferromagnetic", "kind_of_order_is_decided_in_this_method": true, "net_moment_μB_per_formula_unit": 8.97, "magnetisation_T": 0.79, "site_moments_μB": {"Mn": 4.1, "Ga": 0.05}, "spin_polarisation_at_fermi_level_percent": 93, "list_of_orders": [{"order": "parallel spins", "energy_meV_per_magnetic_atom": 0}, {"order": "spins opposed in 1/4 of the Mn–Mn pairs at 3.61 Å and half at 6.25 Å", "energy_meV_per_magnetic_atom": 29}, {"order": "spins opposed in 2/3 of the Mn–Mn pairs at 3.61 Å and 2/3 at 6.25 Å", "energy_meV_per_magnetic_atom": 38}, {"order": "spins opposed in 1/3 of the Mn–Mn pairs at 3.61 Å and 2/3 at 6.25 Å", "energy_meV_per_magnetic_atom": 47}]}, "ground_state": {"method": "r²SCAN", "program": "dft", "energy_above_hull_meV_per_atom": 35}, "notes_on_the_results": {"notes": ["By their coarse meshes of k-points, the list's energies can be several meV off.", "This is the lowest state found from five collinear starts. The list's distances and energies, per Mn, are from rougher runs with fewer k-points, on the structure relaxed from parallel spins. With the two compared states relaxed and with the full k-points, the best other state lies 25 meV per Mn higher. The list leaves out further states, from +66 up."]}}